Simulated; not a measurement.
{"formula": "TlC3H2Se", "space_group": "P-1", "property": "infrared spectrum", "method": {"name": "r²SCAN, from the harmonic vibrations at Γ and the Born charges", "program": "dft", "known_error": "In our tests of r²SCAN on 200 measured infrared and Raman lines of 41 crystals, half of the frequencies were within 1.6% and nine in ten within 7%, soft ones worst, but no intensity was compared with a measurement."}, "notes": ["By symmetry, the optical modes are 42Ag, seen in Raman spectra alone; and 39Au, seen in infrared spectra alone.", "Only a few kinds of bond are examined in naming a mode's motion, so it may also stretch others.", "The lines are at their harmonic, transverse frequencies. Stability away from Γ wasn't calculated. Intensities are areas, averaged over directions and for a mole of the formula as it's written. A relative one has the largest as 100, and is null where symmetry forbids the line. Only the main shares of the kinetic energy are given.", "Harmonic stretches of bonds to H lie several per cent above the real ones.", "The values leave out spin–orbit coupling.", "The remaining notes are on the crystal's structure and ground state.", "The gap in r²SCAN is typically 20 to 30% too narrow, by our tests.", "With spin–orbit coupling a gap in r²SCAN is usually too narrow, so it needn't be nearer the real one than the gap without."], "structure": {"cell": {"a": 6.749, "b": 7.004, "c": 9.885, "alpha": 71.04, "beta": 86.13, "gamma": 88.98}, "sites": [["Tl", "2i", 0.0511, 0.1006, 0.1414], ["Tl", "2i", 0.4837, 0.4019, 0.852], ["C", "2i", 0.0201, 0.519, 0.3531], ["C", "2i", 0.1164, 0.3635, 0.5962], ["C", "2i", 0.1361, 0.3817, 0.4516], ["C", "2i", 0.3615, 0.8668, 0.5905], ["C", "2i", 0.3793, 0.8878, 0.4453], ["C", "2i", 0.4819, 0.9782, 0.6476], ["H", "2i", 0.2088, 0.2561, 0.67], ["H", "2i", 0.2518, 0.7623, 0.6594], ["H", "2i", 0.2423, 0.287, 0.4163], ["H", "2i", 0.2845, 0.7975, 0.4054], ["Se", "2i", 0.0479, 0.5431, 0.1538], ["Se", "2i", 0.4515, 0.9539, 0.8468]], "relaxed_in": "r²SCAN", "starting_structure": "a measured one from the Crystallography Open Database"}, "values": {"infrared_active_lines": 39, "strongest_line_cm-1": 1015, "its_intensity_km_per_mol": 91.4, "total_intensity_km_per_mol": 588, "highest_polar_longitudinal_frequency_cm-1": 3170, "lines": [{"frequency_cm-1": 21, "symmetry": "Au", "relative_intensity": 0, "raman_active": false, "kinetic_energy": "Tl 89%"}, {"frequency_cm-1": 23, "symmetry": "Ag", "relative_intensity": null, "raman_active": true, "kinetic_energy": "Tl 77%, Se 22%"}, {"frequency_cm-1": 24, "symmetry": "Ag", "relative_intensity": null, "raman_active": true, "kinetic_energy": "Tl 97%"}, {"frequency_cm-1": 28, "symmetry": "Ag", "relative_intensity": null, "raman_active": true, "kinetic_energy": "Tl 91%"}, {"frequency_cm-1": 29, "symmetry": "Ag", "relative_intensity": null, "raman_active": true, "kinetic_energy": "Tl 89%"}, {"frequency_cm-1": 33, "symmetry": "Au", "relative_intensity": 2, "raman_active": false, "kinetic_energy": "Tl 89%"}, {"frequency_cm-1": 36, "symmetry": "Au", "relative_intensity": 2, "raman_active": false, "kinetic_energy": "Tl 90%"}, {"frequency_cm-1": 41, "symmetry": "Ag", "relative_intensity": null, "raman_active": true, "kinetic_energy": "Tl 90%"}, {"frequency_cm-1": 45, "symmetry": "Au", "relative_intensity": 57, "raman_active": false, "kinetic_energy": "Se 47%, Tl 33%, C 20%", "motion": "shifts C₆H₄Se₂ groups"}, {"frequency_cm-1": 47, "symmetry": "Au", "relative_intensity": 35, "raman_active": false, "kinetic_energy": "Se 40%, Tl 35%, C 23%", "motion": "shifts C₆H₄Se₂ groups"}, {"frequency_cm-1": 50, "symmetry": "Ag", "relative_intensity": null, "raman_active": true, "kinetic_energy": "Tl 80%, Se 19%"}, {"frequency_cm-1": 54, "symmetry": "Au", "relative_intensity": 0, "raman_active": false, "kinetic_energy": "Se 63%, C 27%", "motion": "shifts C₆H₄Se₂ groups"}, {"frequency_cm-1": 54, "symmetry": "Ag", "relative_intensity": null, "raman_active": true, "kinetic_energy": "Se 67%, Tl 28%", "motion": "turns C₆H₄Se₂ groups"}, {"frequency_cm-1": 64, "symmetry": "Au", "relative_intensity": 17, "raman_active": false, "kinetic_energy": "Se 65%, Tl 20%", "motion": "shifts C₆H₄Se₂ groups"}, {"frequency_cm-1": 65, "symmetry": "Ag", "relative_intensity": null, "raman_active": true, "kinetic_energy": "Se 73%, Tl 19%", "motion": "turns C₆H₄Se₂ groups"}, {"frequency_cm-1": 67, "symmetry": "Au", "relative_intensity": 59, "raman_active": false, "kinetic_energy": "Se 40%, Tl 32%, C 26%", "motion": "shifts C₆H₄Se₂ groups"}, {"frequency_cm-1": 81, "symmetry": "Ag", "relative_intensity": null, "raman_active": true, "kinetic_energy": "Se 83%", "motion": "turns C₆H₄Se₂ groups"}, {"frequency_cm-1": 81, "symmetry": "Ag", "relative_intensity": null, "raman_active": true, "kinetic_energy": "Se 77%", "motion": "turns C₆H₄Se₂ groups"}, {"frequency_cm-1": 88, "symmetry": "Au", "relative_intensity": 2, "raman_active": false, "kinetic_energy": "Se 70%, C 19%", "motion": "shifts C₆H₄Se₂ groups"}, {"frequency_cm-1": 107, "symmetry": "Ag", "relative_intensity": null, "raman_active": true, "kinetic_energy": "C 79%, H 18%", "motion": "turns C₆H₄Se₂ groups"}, {"frequency_cm-1": 110, "symmetry": "Au", "relative_intensity": 6, "raman_active": false, "kinetic_energy": "C 73%, Se 23%", "motion": "bends C₆H₄Se₂ groups"}, {"frequency_cm-1": 126, "symmetry": "Au", "relative_intensity": 8, "raman_active": false, "kinetic_energy": "C 65%, Se 30%", "motion": "bends C₆H₄Se₂ groups"}, {"frequency_cm-1": 136, "symmetry": "Ag", "relative_intensity": null, "raman_active": true, "kinetic_energy": "C 80%, H 19%", "motion": "turns C₆H₄Se₂ groups"}, {"frequency_cm-1": 175, "symmetry": "Au", "relative_intensity": 7, "raman_active": false, "kinetic_energy": "C 69%, Se 27%", "motion": "bends C₆H₄Se₂ groups"}, {"frequency_cm-1": 192, "symmetry": "Au", "relative_intensity": 9, "raman_active": false, "kinetic_energy": "C 66%, Se 30%", "motion": "bends C₆H₄Se₂ groups"}, {"frequency_cm-1": 215, "symmetry": "Ag", "relative_intensity": null, "raman_active": true, "kinetic_energy": "Se 97%", "motion": "bends C₆H₄Se₂ groups"}, {"frequency_cm-1": 215, "symmetry": "Ag", "relative_intensity": null, "raman_active": true, "kinetic_energy": "Se 97%", "motion": "bends C₆H₄Se₂ groups"}, {"frequency_cm-1": 280, "symmetry": "Ag", "relative_intensity": null, "raman_active": true, "kinetic_energy": "C 89%", "motion": "bends C₆H₄Se₂ groups"}, {"frequency_cm-1": 283, "symmetry": "Ag", "relative_intensity": null, "raman_active": true, "kinetic_energy": "C 89%", "motion": "bends C₆H₄Se₂ groups"}, {"frequency_cm-1": 310, "symmetry": "Ag", "relative_intensity": null, "raman_active": true, "kinetic_energy": "C 75%", "motion": "bends C₆H₄Se₂ groups"}, {"frequency_cm-1": 311, "symmetry": "Ag", "relative_intensity": null, "raman_active": true, "kinetic_energy": "C 76%", "motion": "bends C₆H₄Se₂ groups"}, {"frequency_cm-1": 412, "symmetry": "Au", "relative_intensity": 0, "raman_active": false, "kinetic_energy": "C 63%, Se 31%"}, {"frequency_cm-1": 412, "symmetry": "Au", "relative_intensity": 6, "raman_active": false, "kinetic_energy": "C 63%, Se 31%"}, {"frequency_cm-1": 420, "symmetry": "Au", "relative_intensity": 0, "raman_active": false, "kinetic_energy": "C 74%, H 26%", "motion": "bends C₆H₄Se₂ groups"}, {"frequency_cm-1": 426, "symmetry": "Au", "relative_intensity": 0, "raman_active": false, "kinetic_energy": "C 74%, H 26%", "motion": "bends C₆H₄Se₂ groups"}, {"frequency_cm-1": 497, "symmetry": "Au", "relative_intensity": 8, "raman_active": false, "kinetic_energy": "C 76%, H 24%", "motion": "bends C₆H₄Se₂ groups"}, {"frequency_cm-1": 503, "symmetry": "Au", "relative_intensity": 13, "raman_active": false, "kinetic_energy": "C 76%, H 24%", "motion": "bends C₆H₄Se₂ groups"}, {"frequency_cm-1": 638, "symmetry": "Ag", "relative_intensity": null, "raman_active": true, "kinetic_energy": "C 94%", "motion": "bends C₆H₄Se₂ groups"}, {"frequency_cm-1": 639, "symmetry": "Ag", "relative_intensity": null, "raman_active": true, "kinetic_energy": "C 94%", "motion": "bends C₆H₄Se₂ groups"}, {"frequency_cm-1": 709, "symmetry": "Ag", "relative_intensity": null, "raman_active": true, "kinetic_energy": "C 91%", "motion": "stretches C–Se"}, {"frequency_cm-1": 710, "symmetry": "Ag", "relative_intensity": null, "raman_active": true, "kinetic_energy": "C 91%", "motion": "stretches C–Se"}, {"frequency_cm-1": 720, "symmetry": "Ag", "relative_intensity": null, "raman_active": true, "kinetic_energy": "C 87%", "motion": "bends C₆H₄Se₂ groups"}, {"frequency_cm-1": 722, "symmetry": "Ag", "relative_intensity": null, "raman_active": true, "kinetic_energy": "C 87%", "motion": "bends C₆H₄Se₂ groups"}, {"frequency_cm-1": 831, "symmetry": "Au", "relative_intensity": 11, "raman_active": false, "kinetic_energy": "H 71%, C 29%", "motion": "bends C₆H₄Se₂ groups"}, {"frequency_cm-1": 831, "symmetry": "Au", "relative_intensity": 8, "raman_active": false, "kinetic_energy": "H 71%, C 29%", "motion": "bends C₆H₄Se₂ groups"}, {"frequency_cm-1": 851, "symmetry": "Ag", "relative_intensity": null, "raman_active": true, "kinetic_energy": "H 81%, C 19%", "motion": "bends C₆H₄Se₂ groups"}, {"frequency_cm-1": 865, "symmetry": "Ag", "relative_intensity": null, "raman_active": true, "kinetic_energy": "H 81%, C 19%", "motion": "bends C₆H₄Se₂ groups"}, {"frequency_cm-1": 973, "symmetry": "Ag", "relative_intensity": null, "raman_active": true, "kinetic_energy": "H 80%, C 20%", "motion": "bends C₆H₄Se₂ groups"}, {"frequency_cm-1": 975, "symmetry": "Ag", "relative_intensity": null, "raman_active": true, "kinetic_energy": "H 81%, C 19%", "motion": "bends C₆H₄Se₂ groups"}, {"frequency_cm-1": 986, "symmetry": "Au", "relative_intensity": 1, "raman_active": false, "kinetic_energy": "H 74%, C 26%", "motion": "bends C₆H₄Se₂ groups"}, {"frequency_cm-1": 992, "symmetry": "Au", "relative_intensity": 0, "raman_active": false, "kinetic_energy": "H 74%, C 26%", "motion": "bends C₆H₄Se₂ groups"}, {"frequency_cm-1": 1015, "symmetry": "Au", "relative_intensity": 100, "raman_active": false, "kinetic_energy": "C 87%", "motion": "bends C₆H₄Se₂ groups"}, {"frequency_cm-1": 1019, "symmetry": "Au", "relative_intensity": 5, "raman_active": false, "kinetic_energy": "C 88%", "motion": "bends C₆H₄Se₂ groups"}, {"frequency_cm-1": 1052, "symmetry": "Ag", "relative_intensity": null, "raman_active": true, "kinetic_energy": "C 95%", "motion": "stretches C–C symmetrically"}, {"frequency_cm-1": 1057, "symmetry": "Ag", "relative_intensity": null, "raman_active": true, "kinetic_energy": "C 95%", "motion": "stretches C–C symmetrically"}, {"frequency_cm-1": 1087, "symmetry": "Au", "relative_intensity": 80, "raman_active": false, "kinetic_energy": "C 58%, H 41%"}, {"frequency_cm-1": 1090, "symmetry": "Au", "relative_intensity": 35, "raman_active": false, "kinetic_energy": "C 57%, H 43%"}, {"frequency_cm-1": 1115, "symmetry": "Au", "relative_intensity": 2, "raman_active": false, "kinetic_energy": "H 67%, C 33%", "motion": "bends C₆H₄Se₂ groups"}, {"frequency_cm-1": 1116, "symmetry": "Au", "relative_intensity": 3, "raman_active": false, "kinetic_energy": "H 67%, C 33%", "motion": "bends C₆H₄Se₂ groups"}, {"frequency_cm-1": 1199, "symmetry": "Ag", "relative_intensity": null, "raman_active": true, "kinetic_energy": "H 87%", "motion": "bends C₆H₄Se₂ groups"}, {"frequency_cm-1": 1201, "symmetry": "Ag", "relative_intensity": null, "raman_active": true, "kinetic_energy": "H 87%", "motion": "bends C₆H₄Se₂ groups"}, {"frequency_cm-1": 1307, "symmetry": "Ag", "relative_intensity": null, "raman_active": true, "kinetic_energy": "H 76%, C 24%", "motion": "bends C₆H₄Se₂ groups"}, {"frequency_cm-1": 1309, "symmetry": "Au", "relative_intensity": 5, "raman_active": false, "kinetic_energy": "C 94%", "motion": "stretches C–C antisymmetrically"}, {"frequency_cm-1": 1311, "symmetry": "Ag", "relative_intensity": null, "raman_active": true, "kinetic_energy": "H 77%, C 23%", "motion": "bends C₆H₄Se₂ groups"}, {"frequency_cm-1": 1315, "symmetry": "Au", "relative_intensity": 6, "raman_active": false, "kinetic_energy": "C 94%", "motion": "stretches C–C antisymmetrically"}, {"frequency_cm-1": 1394, "symmetry": "Au", "relative_intensity": 21, "raman_active": false, "kinetic_energy": "C 70%, H 30%", "motion": "stretches C–C"}, {"frequency_cm-1": 1397, "symmetry": "Au", "relative_intensity": 22, "raman_active": false, "kinetic_energy": "C 70%, H 30%", "motion": "stretches C–C"}, {"frequency_cm-1": 1479, "symmetry": "Au", "relative_intensity": 9, "raman_active": false, "kinetic_energy": "C 54%, H 46%"}, {"frequency_cm-1": 1483, "symmetry": "Au", "relative_intensity": 79, "raman_active": false, "kinetic_energy": "C 53%, H 47%"}, {"frequency_cm-1": 1547, "symmetry": "Ag", "relative_intensity": null, "raman_active": true, "kinetic_energy": "C 91%", "motion": "stretches C–C"}, {"frequency_cm-1": 1553, "symmetry": "Ag", "relative_intensity": null, "raman_active": true, "kinetic_energy": "C 92%", "motion": "stretches C–C"}, {"frequency_cm-1": 1571, "symmetry": "Ag", "relative_intensity": null, "raman_active": true, "kinetic_energy": "C 89%", "motion": "stretches C–C"}, {"frequency_cm-1": 1579, "symmetry": "Ag", "relative_intensity": null, "raman_active": true, "kinetic_energy": "C 89%", "motion": "stretches C–C"}, {"frequency_cm-1": 3146, "symmetry": "Au", "relative_intensity": 8, "raman_active": false, "kinetic_energy": "H 92%", "motion": "stretches C–H"}, {"frequency_cm-1": 3148, "symmetry": "Ag", "relative_intensity": null, "raman_active": true, "kinetic_energy": "H 92%", "motion": "stretches C–H"}, {"frequency_cm-1": 3149, "symmetry": "Au", "relative_intensity": 4, "raman_active": false, "kinetic_energy": "H 92%", "motion": "stretches C–H"}, {"frequency_cm-1": 3151, "symmetry": "Ag", "relative_intensity": null, "raman_active": true, "kinetic_energy": "H 92%", "motion": "stretches C–H"}, {"frequency_cm-1": 3162, "symmetry": "Au", "relative_intensity": 3, "raman_active": false, "kinetic_energy": "H 92%", "motion": "stretches C–H"}, {"frequency_cm-1": 3164, "symmetry": "Ag", "relative_intensity": null, "raman_active": true, "kinetic_energy": "H 91%", "motion": "stretches C–H"}, {"frequency_cm-1": 3170, "symmetry": "Au", "relative_intensity": 8, "raman_active": false, "kinetic_energy": "H 92%", "motion": "stretches C–H"}, {"frequency_cm-1": 3171, "symmetry": "Ag", "relative_intensity": null, "raman_active": true, "kinetic_energy": "H 92%", "motion": "stretches C–H"}]}, "ground_state": {"method": "r²SCAN", "program": "dft", "energy_above_hull_meV_per_atom": 188, "magnetic_order": "none"}, "notes_on_the_results": {"notes": ["The Born charges, as means over directions and each element's atoms, are 1.96 for Tl, −0.10 for C, 0.08 for H and −1.83 for Se. A line's dipole needn't follow from the mean Born charges, since their principal values run from 1.16 to 2.47 for Tl, from −0.67 to 1.59 for C and from −2.21 to −1.36 for Se."]}, "run_times": {"this_property": ["r²SCAN DFPT Γ-point phonons, permittivity and Born charges with their ground state (28 atoms, 36 k-points, further k-points of its own for the field's response): 3.1 min on 16 vCPUs (Intel Xeon).", "r²SCAN DFPT Γ-point phonons with their ground state (28 atoms, 144 k-points): 14 min on 16 vCPUs (Intel Xeon).", "Together these used 4.5 vCPU-hours."]}}